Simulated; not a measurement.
{"formula": "Sr2CoSnO6", "space_group": "P4/mmm", "property": "relaxed structure and formation energy", "method": {"name": "r²SCAN+U (U = 2.3 eV on Co)", "program": "dft", "known_error": "On oxides and halides with a U in our tests, it missed measured formation enthalpies by 0.03 eV per atom and volumes by 1% on average. Its competing phases and elements may have used any of our builds. Put on one zero, their energies agreed within 0.13 meV per atom in nine of ten, but about one magnetic run in fifty ended in another state."}, "notes": ["A learned potential took the relaxation's first steps, and DFT finished it. No distortion of lower symmetry was looked for, except any that an order of spins or orbitals brings, so the crystal may be unstable against one.", "The values with spin–orbit coupling rest on a further run, with no atom moved and the spins started along c. All the others leave it out.", "The hull is built from a list of measured and predicted phases of these elements, in the same method. Most of those were relaxed by a learned potential and then loosely by DFT, which in a few left the potential's cell as it was.", "The energies of the metals with a U, and of O₂, F₂ and Cl₂, each have a shift that is fitted to measured formation enthalpies.", "The states at the Fermi level are averaged over about 0.1 eV.", "A label such as O1 counts that element's sites, in the structure's order.", "The formation energy is relative to fcc Sr (ferromagnetic in r²SCAN, unlike the real metal; the moments lower that metal by about 8 meV per Sr atom), Co's fitted energy, grey Sn and O₂'s fitted energy.", "Our list of phases has no other structure of this formula, so none was compared.", "r²SCAN+U can choose the wrong magnetic order, or give one to a crystal that really has none."], "caution": "Some of these results are doubtful; see the notes after them.", "structure": {"cell": {"a": 3.998, "c": 7.757}, "sites": [["Sr", "2g", 0, 0, 0.2279], ["Co", "1c", 0.5, 0.5, 0], ["Sn", "1d", 0.5, 0.5, 0.5], ["O", "2e", 0, 0.5, 0.5], ["O", "2f", 0, 0.5, 0], ["O", "2h", 0.5, 0.5, 0.2344]], "relaxed_in": "r²SCAN+U (U = 2.3 eV on Co)", "before_relaxation": {"source": "a calculated one from the Alexandria database", "space_group": "P4/mmm", "cell": {"a": 4.042, "c": 7.845}, "sites": [["Sr", "2g", 0, 0, 0.2258], ["Co", "1c", 0.5, 0.5, 0], ["Sn", "1d", 0.5, 0.5, 0.5], ["O", "2e", 0, 0.5, 0.5], ["O", "2f", 0, 0.5, 0], ["O", "2h", 0.5, 0.5, 0.2337]]}}, "values": {"formation_energy_eV_per_atom": -2.184, "energy_above_hull_meV_per_atom": 74, "band_gap_eV": 0.0, "states_at_fermi_level_per_eV_per_atom": 0.05, "unenhanced_sommerfeld_coefficient_mJ_per_K2_per_mol_of_atoms": 0.12, "density_g_per_cm3": 6.01, "volume_Å3_per_atom": 12.4, "magnetic_order": "antiferromagnetic", "kind_of_order_is_decided_in_this_method": true, "net_moment_μB_per_formula_unit": 0.0, "formation_energy_with_spin_orbit_eV_per_atom": -2.182, "band_gap_with_spin_orbit_eV": 0.0, "states_at_fermi_level_with_spin_orbit_per_eV_per_atom": 0.05, "dimensions_of_bonding": 3, "is_polar": false, "nearest_neighbours_Å": {"Co–O": 1.82, "Sn–O": 2.0, "Sr–O": 2.67}, "neighbours": {"Sr": "12 O (4 at 2.67, 4 at 2.83 and 4 at 2.91 Å) [SrO₁₂ cuboctahedron]", "Co": "6 O (2 at 1.82 and 4 at 2.00 Å) [CoO₆ octahedron]", "Sn": "6 O (4 at 2.00 and 2 at 2.06 Å) [SnO₆ octahedron]", "O1": "2 Sn at 2.00 Å (180° apart) and 4 Sr at 2.91 Å", "O2": "2 Co at 2.00 Å (180° apart) and 4 Sr at 2.67 Å", "O3": "1 Co at 1.82 Å, 1 Sn at 2.06 Å (Co–O–Sn 180°) and 4 Sr at 2.83 Å"}, "shortest_distances_of_other_pairs_Å": {"Sr–Co": 3.33, "Sr–Sn": 3.53, "Sr–Sr": 3.54, "Co–Sn": 3.88, "Co–Co": 4.0, "Sn–Sn": 4.0}, "lowest_mixture_of_other_formulas": [{"formula": "SrSnO3", "space_group": "Pnma", "share_of_atoms": 0.5, "formation_energy_eV_per_atom": -2.571, "structure_is_from": "the Materials Project"}, {"formula": "Sr6Co5O15", "space_group": "R3", "share_of_atoms": 0.236, "formation_energy_eV_per_atom": -2.112, "structure_is_from": "the Materials Project"}, {"formula": "SrCo3O6", "space_group": "C2", "share_of_atoms": 0.182, "formation_energy_eV_per_atom": -1.619, "structure_is_by_analogy": true}, {"formula": "SrO2", "space_group": "C2/c", "share_of_atoms": 0.082, "formation_energy_eV_per_atom": -2.196, "structure_is_from": "OQMD"}], "energy_above_that_mixture_meV_per_atom": 74}, "notes_on_the_results": {"notes": ["Through its 12 O, Sr shares faces with 6 Sr, 4 Co and 4 Sn, and corners with 12 Sr. Through its 6 O, Co shares faces with 8 Sr, and corners with 4 Co (Co–O–Co 180°) and 2 Sn. Through its 6 O, Sn shares faces with 8 Sr, and corners with 2 Co and 4 Sn (Sn–O–Sn 180°).", "The SrO₂ in the mixture lies 9 meV per atom below a measured form, which is in space group I4/mmm (COD 1010114).", "In its magnetic order, a distortion shifts atoms by up to 0.01 Å, which is averaged out in the structure that is given.", "Occupations of the d shells' natural orbitals, out of 1 for each spin, with U = 2.3 eV on Co: Co, majority 1.00 × 3, 0.90, 0.85 and minority 1.00, 0.44, 0.27, 0.24, 0.22.", "The electrons with a U may settle in several states, and this is the lowest that a search found in this cell.", "Its electrons could fill whole bands, but these overlap the next by at least 1.31 eV.", "The crystal comes out as a metal with its U, which suits insulators: a U favours moments, and an order of charges or orbitals that would open a gap can be missed."]}, "run_times": {"relaxation_and_ground_state": ["The learned potential PET-OMat, first guess at the structure, which DFT may not use (10 atoms): 11 s on 4 vCPUs (AMD EPYC).", "r²SCAN+U single point, 11 runs: from 10 s (10 atoms, 64 k-points, spin-polarised) to 33 s (20 atoms, 147 k-points, spin-polarised, light settings) on 4 vCPUs (AMD EPYC), summing to 3.2 min.", "r²SCAN+U single point, 4 runs (spin-polarised): from 11 s (20 atoms, 108 k-points, light settings) to 37 s (40 atoms, 96 k-points, light settings) on 16 vCPUs (AMD EPYC), summing to 78 s.", "r²SCAN+U search for the lowest filling of the orbitals, 2 runs (spin-polarised, light settings): 22 s (40 atoms, 6 k-points) and 59 s (10 atoms, 18 k-points) on 4 vCPUs (AMD EPYC).", "r²SCAN+U relaxation (10 atoms, 294 k-points, spin-polarised, 6 steps): 13 s on 16 vCPUs (AMD EPYC).", "r²SCAN+U relaxation (40 atoms, 80 k-points, spin-polarised, 6 steps): 48 s on 16 vCPUs (AMD EPYC).", "r²SCAN+U single point, 4 runs (spin-polarised): from 13 s (10 atoms, 1,024 k-points) to 56 s (40 atoms, 256 k-points) on 16 vCPUs (AMD EPYC), summing to 2.1 min.", "r²SCAN+U single point, 2 runs (40 atoms, 12 k-points, spin-polarised, light settings): 30 to 32 s each on 4 vCPUs (AMD EPYC).", "r²SCAN+U single point with band energies (40 atoms, 256 k-points, bands at 114 k-points, spin-polarised): 2.2 min on 16 vCPUs (AMD EPYC).", "r²SCAN+U single point with density of states (40 atoms, 42 k-points, 336-point k-mesh for the density of states, spin-polarised): 65 s on 16 vCPUs (AMD EPYC).", "r²SCAN+U+SOC single point with density of states (40 atoms, 42 k-points, 336-point k-mesh for the density of states): 4.2 min on 16 vCPUs (AMD EPYC).", "Together these used 3.5 vCPU-hours."]}}